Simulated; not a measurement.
{"formula": "NdScNpO6", "space_group": "P-31c", "property": "effective masses", "method": {"name": "r²SCAN without spin–orbit coupling or phonons, as the bare bands' conductivity masses, averaged over each edge's carriers at 300 K", "program": "Our DFT code and BoltzTraP2 26.3.1"}, "notes": ["A carrier's mass is the harmonic mean over directions.", "The distance to the next band is the least at one k-point, among the states within 0.1 eV of the edge.", "A density-of-states mass is that of one band with both spins which would hold as many carriers.", "Real 4f levels, which are left out, can lie within the gap, and then take the place of a band edge.", "The moments are held in their order, which a real crystal may have lost at 300 K. Another order, even of nearly the same energy, can halve or double a heavy mass.", "Values are capped at 50 mₑ. A heavier mass is only rough, and the interpolation's noise can make it far too light.", "In reality an actinide's 5f bands are much changed by spin–orbit coupling and by correlation, which are left out, so the figures for any edge that is made of them are only a rough guide.", "Coordinates of k are in the reciprocal axes of the conventional cell.", "The remaining notes are on the crystal's structure and ground state.", "Nd is calculated as trivalent, with its 4f electrons held in the core, so their moment and levels are left out. Its PAW file is pslibrary's, regenerated with an added f projector that was set by agreement with VASP.", "A partly filled 5f shell has several states in r²SCAN, and a calculation can end in one that is up to 0.1 eV per atom above the lowest, with another gap and another ranking of the magnetic orders.", "The ground state's moments on neptunium are the spins alone, without the orbital moments that spin–orbit coupling brings. The real moments on neptunium, and their order, may be quite different, or they may vanish.", "r²SCAN puts the filled 5f levels of neptunium too high and the empty ones too low, so the real gap may be much wider than r²SCAN's, as it was by 1.5 to 2 eV in our tests of three dioxides.", "With spin–orbit coupling a gap in r²SCAN is usually too narrow, so it needn't be nearer the real one than the gap without.", "The ground state's values with spin–orbit coupling are our DFT code's without it, plus the changes that VASP finds in r²SCAN, since our DFT code can't add it with our PAW files that hold 4f electrons in the core.", "r²SCAN can choose the wrong magnetic order, or give one to a crystal that really has none."], "caution": "Some of these results are doubtful; see the notes after them.", "values": {"electron_mass_mₑ": 20, "electron_masses_by_direction_mₑ": {"in the ab plane": 17, "along c": 28}, "electron_density_of_states_mass_mₑ": 17, "effective_density_of_conduction_states_at_300_K_per_cm3": 1.8e+21, "conduction_bottom_at": "near k = (0.29, 0, 0)", "distance_to_the_next_conduction_band_of_its_spin_eV": 0.0, "distance_to_the_conduction_bottom_of_the_other_spin_eV": 0.08, "hole_mass_mₑ": "over 50", "hole_masses_by_direction_mₑ": {"in the ab plane": "over 50", "along c": "over 50"}, "hole_density_of_states_mass_mₑ": 34, "effective_density_of_valence_states_at_300_K_per_cm3": 5e+21, "valence_top_at": "Γ", "distance_to_the_next_valence_band_of_its_spin_eV": 0.0, "distance_to_the_valence_top_of_the_other_spin_eV": 0.67}, "structure": {"cell": {"a": 5.53, "c": 9.912}, "sites": [["Nd", "2b", 0, 0, 0], ["Sc", "2c", "1/3", "2/3", 0.25], ["Np", "2d", "2/3", "1/3", 0.25], ["O", "12i", 0.0067, 0.3612, 0.64]], "relaxed_in": "r²SCAN", "starting_structure": "a calculated one from the Alexandria database"}, "ground_state": {"method": "r²SCAN", "program": "our DFT code", "energy_above_hull_meV_per_atom": 2, "magnetic_order_without_4f_moments": "ferromagnetic", "kind_of_order_is_decided_in_this_method": false}, "notes_on_the_results": {"notes": ["The valence band comes within 0.02 eV of its top at a point near k = (0.29, 0, 0) too.", "Holes, whose edge lies at Γ: 160 mₑ in the ab plane and 97 along c, with a harmonic mean of 130. Their band comes within 0.02 eV of that edge at a point near k = (0.29, 0, 0), where the gap counts as direct. Their density-of-states mass, that of one band with both spins which would hold as many carriers as all their valleys do, is 34.0 mₑ. At the edge's own wavevector, the next band of its spin lies 0.07 eV lower. Among the states within 0.1 eV of the edge, that vertical distance falls to zero. The other spin's edge lies about 0.67 eV lower.", "HSE06 puts a band edge in another valley, so the masses may differ from these.", "The gap of these bands, 2.16 eV, is well under HSE06's, 3.89, so their edges may be other states than the real ones, or have other shapes.", "The interpolation failed our checks on a uniform k-mesh of 320 points, so these masses are from one of 600, with any finer points near the band edges.", "The remaining notes are on the crystal's structure and ground state.", "The magnetic order is undecided, since the lowest states are too close to rank with confidence.", "The ground state's band edges weren't searched for again with spin–orbit coupling, so its gap with that may be too wide."], "on_the_method": {"known_error": "We have no test on magnets or on bands as narrow as its electrons' and holes', whose masses depend strongly on the functional, and whose real carriers often hop as small polarons."}}, "run_times": {"this_property": ["Our DFT code, r²SCAN single point with band energies, 11 runs (18 atoms, 196 k-points, spin-polarised): from 9 s (bands at 2 k-points) to 97 s (bands at 320 k-points) on 16 vCPUs, summing to 9.5 min.", "BoltzTraP2, band interpolation and Boltzmann transport, 2 runs (18 atoms, 18 bands): 8 s (51 irreducible k-points) and 12 s (802 irreducible k-points) on 4 vCPUs (AMD EPYC).", "Together these used 2.6 vCPU-hours."]}}